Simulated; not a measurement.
{"formula": "As4S3", "space_group": "Pnma", "property": "relaxed structure and ground state", "method": {"name": "vdW-DF-cx", "program": "VASP 6.6.1", "in_general": "The crystal is relaxed with density functional theory in VASP, a plane-wave PAW code, using vdW-DF-cx, a nonlocal van der Waals functional, with spin. DFT starts from a learned potential's guess (PET-MAD or PET-OMat) where that lies near the starting structure, and from the starting structure too where the guess goes far. A few collinear magnetic orders are tried wherever a moment survives, and the relaxation keeps the starting symmetry unless such an order lowers it. All this is at 0 K, for perfectly ordered crystals, without zero-point energy, spin–orbit coupling or a Hubbard U. VASP gives the energies, forces and stresses, and our own optimiser moves the atoms and the cell, with the stress corrected for the finite cutoff.", "caveats": ["Another known form has the same space group, so a measurement may be of that."]}, "structure": {"cell": {"a": 8.946, "b": 7.825, "c": 10.121}, "sites": [["As", "4c", 0.032, 0.25, 0.0775], ["As", "4c", 0.1594, 0.25, 0.5594], ["As", "8d", 0.1421, 0.5891, 0.7743], ["S", "4c", 0.406, 0.25, 0.6128], ["S", "8d", 0.1671, 0.033, 0.4107]], "relaxed_in": "vdW-DF-cx", "starting_structure": "a measured one from the Crystallography Open Database", "before_relaxation": {"space_group": "Pnma", "cell": {"a": 9.12, "b": 7.99, "c": 10.1}, "sites": [["As", "4c", 0.0188, 0.25, 0.0697], ["As", "4c", 0.1575, 0.25, 0.5587], ["As", "8d", 0.1466, 0.5966, 0.7838], ["S", "4c", 0.3921, 0.25, 0.617], ["S", "8d", 0.1674, 0.0402, 0.4149]]}}, "values": {"volume_Å3_per_atom": 25.3, "density_g_per_cm3": 3.71, "formation_energy_eV_per_atom": -0.088, "band_gap_eV": 1.7, "least_direct_gap_eV": 1.7, "magnetic_order": "none"}, "measured": ["Measured at an unlisted temperature: a = 9.120 Å, b = 7.990 Å and c = 10.100 Å (Journal of the Chemical Society A: Inorganic, Physical, Theoretical, page 1800, 1970; COD 9012835). The relaxed volume is 3.7% smaller. In the measured cell, the relaxed fractional coordinates put every atom within 0.15 Å of its measured place. One As atom's 2 nearest As in the measured crystal lie at a mean of 2.45 Å, and in the relaxed one the same atoms lie at a mean of 2.51 Å. One As atom's 3 nearest S in the measured crystal lie at a mean of 2.22 Å, and in the relaxed one the same atoms lie at a mean of 2.27 Å. Either the calculation or the measurement may be at fault, since published coordinates are often much less sure than the cell."], "notes_on_the_results": {"notes": ["Relaxed As₄S₃: space group Pnma, 28 atoms in the primitive cell, 25.30 Å³ per atom, 3.71 g/cm³", "Neighbours: As1 has 1 S at 2.23 Å and 2 As at 2.50 Å. As2 has 3 S at 2.27 Å [AsS₃ trigonal pyramid]. As3 has 1 S at 2.24 Å and 2 As at 2.50 and 2.52 Å. S1 has 2 As at 2.23 and 2.27 Å (107° apart). S2 has 2 As at 2.24 and 2.27 Å (107° apart).", "The strongest bonds, judged by their lengths, form separate As₄S₃ groups, and the shortest contact between those is As–S at 3.37 Å.", "DFT ends in this structure both from the starting structure and from a learned potential's guess.", "Formation energy: −0.088 eV per atom, from grey As (space group R-3m) and orthorhombic S₈ (space group Fddd).", "Magnetism: no moments survive from a start with parallel spins.", "Band gap (vdW-DF-cx): 1.70 eV, direct, at Γ."]}, "run_times": {"this_calculation": ["VASP, vdW-DF-cx single point, 2 runs (28 atoms, 8 k-points, spin-polarised, light settings): 2.2 min each on 32 vCPUs (AMD EPYC).", "The learned potential PET-OMat, finite-difference Hessian to precondition DFT's relaxation, 4 runs (28 atoms): 9 to 12 s each on 4 vCPUs (AMD EPYC), summing to 42 s.", "VASP, vdW-DF-cx relaxation, 4 runs (28 atoms): from 3.2 min (8 k-points, 3 steps) to 13 min (8 k-points, 10 steps) on 32 vCPUs, summing to 34 min.", "VASP, vdW-DF-cx single point with band energies (28 atoms, 3×3×3 k-mesh, bands at 58 k-points): 6.8 min on 32 vCPUs (AMD EPYC).", "Together these used 24 vCPU-hours."]}}